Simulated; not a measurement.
{"formula": "CaSiO3", "space_group": "C2/c", "property": "electric field gradients and quadrupole couplings", "method": {"name": "r²SCAN", "program": "dft", "known_error": "In our tests on 74 crystals, 83 quadrupole couplings of various elements lay typically 10% from the measured ones, and within 25% four times in five, though small ones can be far off."}, "notes": ["The gradients are for atoms at rest. Vzz is the tensor's principal value of largest size. A coupling is the size of eQVzz/h, for the isotope's tabulated quadrupole moment Q (Stone, IAEA, INDC(NDS)-0833, 2021). A site's number counts its element's sites in the structure's order.", "The remaining notes are on the crystal's structure and ground state.", "A real form can lie above another if it is made at high pressure or temperature. DFT can also misrank two forms, as r²SCAN puts rutile above anatase, and hcp Co above bcc.", "The gap in r²SCAN is typically 20 to 30% too narrow, by our tests."], "caution": "The crystal's structure or ground state is in some doubt; see the notes after the results.", "values": {"sites": {"Ca1": {"Vzz_1e21_V_per_m2": -4.81, "asymmetry": 0.3, "isotope": "43Ca", "quadrupole_coupling_size_MHz": 4.74, "highest_NQR_line_MHz": 1.01}, "Ca2": {"Vzz_1e21_V_per_m2": 2.44, "asymmetry": 0.3, "isotope": "43Ca", "quadrupole_coupling_size_MHz": 2.41, "highest_NQR_line_MHz": 0.512}, "Si1": {"Vzz_1e21_V_per_m2": -6.03, "asymmetry": 0.46}, "Si2": {"Vzz_1e21_V_per_m2": -5.96, "asymmetry": 0.42}, "O1": {"Vzz_1e21_V_per_m2": 6.85, "asymmetry": 0.26, "Vzz_axis": "along a", "isotope": "17O", "quadrupole_coupling_size_MHz": 4.24, "highest_NQR_line_MHz": 1.26}, "O2": {"Vzz_1e21_V_per_m2": 3.56, "asymmetry": 0.1, "Vzz_axis": "at 13° to its shortest bond (to Si)", "isotope": "17O", "quadrupole_coupling_size_MHz": 2.2, "highest_NQR_line_MHz": 0.66}, "O3": {"Vzz_1e21_V_per_m2": 6.79, "asymmetry": 0.24, "Vzz_axis": "at 23° to its shortest bond (to Si)", "isotope": "17O", "quadrupole_coupling_size_MHz": 4.2, "highest_NQR_line_MHz": 1.25}, "O4": {"Vzz_1e21_V_per_m2": 4.23, "asymmetry": 0.04, "Vzz_axis": "at 15° to its shortest bond (to Si)", "isotope": "17O", "quadrupole_coupling_size_MHz": 2.62, "highest_NQR_line_MHz": 0.786}, "O5": {"Vzz_1e21_V_per_m2": 3.87, "asymmetry": 0.11, "Vzz_axis": "at 15° to its shortest bond (to Si)", "isotope": "17O", "quadrupole_coupling_size_MHz": 2.39, "highest_NQR_line_MHz": 0.716}}}, "structure": {"cell": {"a": 11.806, "b": 6.846, "c": 10.513, "beta": 111.26}, "sites": [["Ca", "4c", 0.25, 0.25, 0], ["Ca", "8f", 0.0869, 0.2406, 0.499], ["Si", "4e", 0, 0.8407, 0.25], ["Si", "8f", 0.1281, 0.4528, 0.2447], ["O", "4e", 0, 0.358, 0.25], ["O", "8f", 0.0499, 0.0558, 0.8948], ["O", "8f", 0.1116, 0.3061, 0.7478], ["O", "8f", 0.1277, 0.4044, 0.096], ["O", "8f", 0.2293, 0.3989, 0.3877]], "relaxed_in": "r²SCAN", "starting_structure": "a measured one from the Crystallography Open Database"}, "ground_state": {"method": "r²SCAN", "program": "dft", "energy_above_hull_meV_per_atom": 17, "magnetic_order": "none"}, "notes_on_the_results": {"notes": ["By Löwdin's projections, O1's p orbital along the axis of Vzz holds 1.61 electrons, and the two across it 1.79 each on average; O3's p orbital along the axis of Vzz holds 1.61 electrons, and the two across it 1.79 each on average; O4's p orbital along the axis of Vzz holds 1.65 electrons, and the two across it 1.76 each on average. These counts move charge from anions to cations, so they compare only between sites with like neighbours, and to about 0.03 electron. So small an imbalance says little about the gradient.", "The remaining notes are on the crystal's structure and ground state.", "The crystal lies 17 meV per atom above another structure of this formula, a measured one (COD 9005777) in space group P-1."]}, "run_times": {"this_property": ["r²SCAN single point with electric field gradients (30 atoms, 96 k-points): 6 s on 16 vCPUs (AMD EPYC).", "r²SCAN single point (30 atoms, 96 k-points): 9 s on 16 vCPUs (AMD EPYC).", "Together these used 4.0 vCPU-minutes."]}}